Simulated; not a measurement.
{"what": "the O 1s, Zn 2p, Hf 4f and Ga 2p XPS lines at a defect", "defect": "a vacancy of O", "passivant": "H", "place": "0.5 Å into the amorphous In₃GaZn₂O₈ from interface 1, amorphous In₃GaZn₂O₈ under amorphous HfO₂", "stack": "amorphous HfO₂ on amorphous In₃GaZn₂O₈", "series": ["XPS lines: the passivants of one O vacancy (at O257, a vacancy of O) in a stack of amorphous HfO₂ on amorphous In₃GaZn₂O₈, by the passivant"], "model": "The clean cell has 260 atoms and is 11.0 × 11.0 Å in the plane. It repeats 14 Å of amorphous In₃GaZn₂O₈ and 12 Å of amorphous HfO₂, with no vacuum. The periodic stack has 14 Å of amorphous In₃GaZn₂O₈ and 12 Å of amorphous HfO₂, with two abrupt interfaces and no hydrogen. Both glasses were melted and quenched together, with walls to keep their cations from mixing, on the learned potential NEP89, and then annealed on the learned potential PET-MAD, while a restraint kept the layers from polarising along the normal. This one was chosen from 8 that r²SCAN relaxed, by their energies, gaps, built-in fields and odd coordinations. It was quenched as InGaZnO₄, and In then replaced half of the Ga, evenly in depth and on the sites with more neighbours. r²SCAN aged it by keeping whichever of 812 local disturbances lowered it, and relaxed its atoms and its period at a fixed area. The glass rearranged on that replacement, with atoms moving by up to 2.3 Å, so a site may have other neighbours than in the InGaZnO₄ stack. The disorder of so small a cell leaves a built-in field of about 0.4 V/nm in the amorphous In₃GaZn₂O₈, in r²SCAN. It is one model of many possible local structures.", "method": "XPS binding energies by ΔSCF in VASP 6.6.1, with plane waves to 420 eV and PAW potentials, in the screened hybrid HSE06, the meta-GGA r²SCAN and the GGA PBEsol, each self-consistent. A binding energy is the total energy with one core electron taken from one atom, less the ground state's, with the atoms held. The valence electrons relax about the hole. The hole is spherical and has no spin, and the other core electrons are frozen, so there are no multiplets, spin–orbit splittings, satellites or widths. The structures were relaxed beforehand in our DFT code's HSE06. The runs have the one k-point (¼, ¼, ¼). The electron leaves the cell, and the hole's periodic images are removed by this study's own solution of Komsa and Pasquarello's model, with the layers' calculated optical permittivities. That leaves a lone hole at its nearest interface, with the thick layer on each side going on for ever, and with any layer of under 8.5 Å between them as it is. No layer has free carriers. The defect has the lowest form that a search found near its site, from starts that were built by rule or proposed by learned potentials. It's named as it was built, and its bonds show what it became. Only a few of the added and near atoms have a hole. Most near ones were picked for a bond to an added atom or for the largest change of their potential in our DFT code, so they aren't typical. Each charge has the spin that a search for lower electronic states found in our DFT code, and keeps it with the hole. Of the charges that stayed at the defect, those given are up to three that HSE06 has lowest as the Fermi level crosses the upper half of the gap of amorphous In₃GaZn₂O₈, with the one at its top, and the neutral one of a bare O vacancy. None under −4 was tried, and those over +4 only for some impurities and added protons. The defect's own images are removed by that model too, with static permittivities, and its cell is lined up with the clean stack at the far atoms. The PAW files are Ga_d, H, Hf_sv_GW, In_d, O and Zn. VASP's warning from BRMIX comes once, as a charged cell's run starts from neutral atoms' densities, and is harmless there. Where mixing didn't settle, a run went on by direct minimisation, and any error from FEXCP is that first try's.", "known_errors": "Against measurements, this study's HSE06 values (r²SCAN's at metals) were off on average by 0.32 eV (28.4%) in 55 shifts of atoms at interfaces or defects (with the right sign in 50 of the 51 of 0.3 eV or more), 0.33 eV (12.1%) in 16 shifts between layers (with the right sign in 16 of the 16 of 0.3 eV or more) and 0.42 eV (42% of a typical shift of 1 eV) in 38 lines counted from another element's or from a metal's Fermi level. Our marks are 25% with nine right signs in ten for each of the first two groups, and 0.5 eV for the third. By those, the first misses. Without GeO₂'s values, whose miss led us to change Ge's PAW file, the first group was 0.29 eV (26.6%) off, and the first misses. 49 more measured values have no calculated one. A measured peak's assignment to a bonding is itself often inferred, and some were measured on another shell, as Ga's and Ge's 3d. Of the shifts in the first two groups, O's 12 were 0.50 eV (32.1%) off; Ga's 6 were 0.39 eV (55%) off, too small. As a test of the frozen core, HSE06's shifts between gas molecules were set against all-electron ΔSCF in PySCF: O 1s was, on average over 15 shifts, 0.02 eV (1%) off; Zn 2p was, on average over 2 shifts, 0.07 eV (5%) too small; Hf 4f was, on average over 3 shifts, 0.29 eV (21%) too large; Ga 2p was, on average over 2 shifts, 0.08 eV (5%) too large. In r²SCAN, a cell of twice the area moved six shifts in three clean stacks by up to 0.04 eV (4% of a shift of 1 eV), and a 4 × 4 mesh of k-points by up to 0.01. A shift between two layers includes this model's interface dipole. Its error can only be judged from the band offsets, which have the functional's own error too. Over this study's defects the size checks average 0.02, 0.03 and 0.07 eV at charges 0, ±1 and ±2 (about 9, 3 and 6% of the initial-state changes), though far-reaching forms have none. At ±3 and ±4, where few have one, the correction for the defect's images averages 0.4 eV (25%). No higher charge has one, so those are the least sure. ", "notes": ["With the defect in charge +3, the passivant has left the vacancy's neighbours, and bonds only to O242; H261 lies 3.8 Å from the site of O257, on which it was put; 9 bonds beyond the defect's own atoms have formed or broken, so the changes include a rearrangement of the stack.", "With the defect in charge +1, the passivant has left the vacancy's neighbours, and bonds only to O242; H261 lies 3.8 Å from the site of O257, on which it was put."], "conventions": "A shift is positive where the binding energy is higher, and counts from a layer's mean line in the clean stack: O 1s, Zn 2p and Ga 2p from that of the amorphous In₃GaZn₂O₈ and O 1s and Hf 4f from that of the amorphous HfO₂. A mean line is that of the layer's regular inner atoms, with their mean initial state and the mean screening of up to three of them. A shift's initial-state part is that of the core's Kohn–Sham level in the ground state, and its final-state part is the rest, which comes from how the hole is screened. Where both layers have an element, each atom's shift counts from the layer in which it lies. No shift between the two layers is given, since this model's interface dipole is probably far from a real stack's. Each binding energy is calculated as a difference from the same line in a gas, and put on an absolute scale by the measured O 1s at 539.9 eV in H₂O (as given in Huang, J. Chem. Theory Comput., 20, 7990, 2024) and Zn 2p₃/₂ at 1029.1 eV in Zn (as given in J. Chem. Phys., 68, 696, 1978). A shift uses no measured value. The valence edge of amorphous In₃GaZn₂O₈ is its bulk's, at the layer's middle in the clean stack, in each functional's own bands, and a crystal's includes spin–orbit coupling. Its distance from this cell's last filled level is our DFT code's, with r²SCAN's for PBEsol. A measurement from the Fermi level is higher by that level's height over the edge. An IAO charge is an atom's charge in our DFT code's intrinsic atomic orbitals, in HSE06, without the hole. Atoms keep their numbers in the clean stack. A depth counts from the plane that divides two layers, which an interface's own atoms can lie on either side of. Interface 1 is amorphous In₃GaZn₂O₈ under amorphous HfO₂. Interface 2 is amorphous In₃GaZn₂O₈ over amorphous HfO₂. Added atoms follow the last. A change is an atom's binding energy with the defect, less its own in the clean stack. Places in Å count from the defect's centre, with z across the layers.", "mean_lines_of_the_clean_stack": [{"line": "Ga 2p", "layer": "amorphous In₃GaZn₂O₈", "inner_atoms": 6, "of_which_a_hole_counts_in_the_mean": 3, "shift_eV": "the zero", "Ga 2p binding energy from the valence edge of amorphous In₃GaZn₂O₈, less that of gaseous GaCl₃ from the vacuum, eV": {"HSE06": -11.26, "r²SCAN": -10.46, "PBEsol": -10.18}, "standard_deviation_of_their_initial_state_shifts_in_PBEsol_eV": 0.1, "slope_of_the_layer's_initial_state_shifts_along_z_in_PBEsol_eV_per_nm": -0.44, "part of the line that is screening by the other layers, in the continuum model, eV": 0.0}, {"line": "Zn 2p", "layer": "amorphous In₃GaZn₂O₈", "inner_atoms": 9, "of_which_a_hole_counts_in_the_mean": 3, "shift_eV": "the zero", "Zn 2p₃/₂ binding energy from the valence edge of amorphous In₃GaZn₂O₈, eV": {"HSE06": 1019.09, "r²SCAN": 1019.82, "PBEsol": 1019.96}, "standard_deviation_of_their_initial_state_shifts_in_PBEsol_eV": 0.28, "slope_of_the_layer's_initial_state_shifts_along_z_in_PBEsol_eV_per_nm": -0.44, "part of the line that is screening by the other layers, in the continuum model, eV": 0.0}, {"line": "O 1s", "layer": "amorphous In₃GaZn₂O₈", "inner_atoms": 45, "of_which_a_hole_counts_in_the_mean": 3, "shift_eV": "the zero", "O 1s binding energy from the valence edge of amorphous In₃GaZn₂O₈, eV": {"HSE06": 527.84, "r²SCAN": 528.68, "PBEsol": 529.04}, "standard_deviation_of_their_initial_state_shifts_in_PBEsol_eV": 0.3, "slope_of_the_layer's_initial_state_shifts_along_z_in_PBEsol_eV_per_nm": -0.44, "part of the line that is screening by the other layers, in the continuum model, eV": 0.0}, {"line": "Hf 4f", "layer": "amorphous HfO₂", "inner_atoms": 20, "of_which_a_hole_counts_in_the_mean": 3, "shift_eV": "the zero", "Hf 4f binding energy on a scale that puts the mean O 1s line of the amorphous HfO₂ at 531 eV, less that of gaseous HfF₄ from the vacuum, eV": {"HSE06": -8.03, "r²SCAN": -7.96, "PBEsol": -8.09}, "standard_deviation_of_their_initial_state_shifts_in_PBEsol_eV": 0.27, "slope_of_the_layer's_initial_state_shifts_along_z_in_PBEsol_eV_per_nm": 0.06, "part of the line that is screening by the other layers, in the continuum model, eV": 0.0}, {"line": "O 1s", "layer": "amorphous HfO₂", "inner_atoms": 43, "of_which_a_hole_counts_in_the_mean": 3, "shift_eV": "the zero", "standard_deviation_of_their_initial_state_shifts_in_PBEsol_eV": 0.28, "slope_of_the_layer's_initial_state_shifts_along_z_in_PBEsol_eV_per_nm": 0.06, "part of the line that is screening by the other layers, in the continuum model, eV": 0.0}], "the_same_atoms_in_the_clean_stack": [{"atom": "O242", "place": "1.4 Å into the amorphous HfO₂ from interface 1", "bonds_angstrom": {"Hf178": 2.009, "Hf147": 2.045, "Zn60": 2.069}, "bond_angles_degrees": [83, 125, 146], "iao_charge": -0.89, "O 1s shift, eV": {"HSE06": -0.79, "r²SCAN": -0.74, "PBEsol": -0.72}, "parts_of_PBEsol's_shift_eV": {"initial_state": -0.61, "final_state": -0.11}}, {"atom": "Zn51", "place": "1.4 Å into the amorphous In₃GaZn₂O₈ from interface 1", "bonds_angstrom": {"O257": 1.884, "O113": 1.94, "O114": 1.943, "O95": 2.036}, "iao_charge": 1.53, "Zn 2p shift, eV": {"HSE06": -0.24, "r²SCAN": -0.24, "PBEsol": -0.19}, "parts_of_PBEsol's_shift_eV": {"initial_state": -0.13, "final_state": -0.06}}, {"atom": "Hf174", "place": "1.5 Å into the amorphous HfO₂ from interface 1", "bonds_angstrom": {"O201": 2.014, "O117": 2.016, "O257": 2.062, "O137": 2.08, "O210": 2.174, "O130": 2.195}, "iao_charge": 1.55, "Hf 4f shift, eV": {"HSE06": -0.28, "r²SCAN": -0.29, "PBEsol": -0.29}, "parts_of_PBEsol's_shift_eV": {"initial_state": -0.35, "final_state": 0.06}}, {"atom": "Ga11", "place": "1.0 Å into the amorphous In₃GaZn₂O₈ from interface 1", "bonds_angstrom": {"O78": 1.811, "O257": 1.814, "O191": 1.856, "O130": 1.866}, "iao_charge": 1.03, "Ga 2p shift, eV": {"HSE06": -0.04, "r²SCAN": -0.01, "PBEsol": 0.0}, "parts_of_PBEsol's_shift_eV": {"initial_state": 0.02, "final_state": -0.02}}], "with_the_defect": [{"charge": "+3", "net_spin_moment_mu_B": 0, "Fermi levels at which our DFT code's HSE06 has it lowest of the charges that stayed at the defect, in eV over the valence edge of amorphous In₃GaZn₂O₈ where that layer comes nearest, in a gap of 2.26 eV": [0.0, 1.61], "place": "0.3 Å into the amorphous HfO₂ from interface 1", "new_bonds_angstrom": {"In5–O218": 2.32, "In5–O260": 2.14, "Ga11–O195": 1.94, "In15–O250": 2.34, "Zn60–O213": 2.18, "O242–H261": 0.97}, "broken_bonds_angstrom": {"In5–O191": 3.48, "In5–O195": 3.22, "In9–O218": 2.98, "Zn42–O260": 2.57}, "atoms_with_a_hole": [{"atom": "O242", "which": "bonded to the added H", "place": "1.2 Å into the amorphous HfO₂ from interface 1", "bonds_angstrom": {"H261": 0.969, "Hf178": 2.177, "Hf147": 2.254}, "bond_angles_degrees": [92, 96, 149], "iao_charge": -0.83, "O 1s shift, eV": {"HSE06": 1.84, "r²SCAN": 1.82, "PBEsol": 1.59}, "parts_of_PBEsol's_shift_eV": {"initial_state": 1.04, "final_state": 0.55}, "change_eV": {"HSE06": 2.63, "r²SCAN": 2.56, "PBEsol": 2.3}, "parts_of_PBEsol's_change_eV": {"initial_state": 1.65, "final_state": 0.65}}, {"atom": "Zn51", "which": "2.9 Å from the defect's centre", "place": "1.5 Å into the amorphous In₃GaZn₂O₈ from interface 1", "bonds_angstrom": {"O113": 1.854, "O95": 1.914, "O114": 1.931}, "bond_angles_degrees": [89, 121, 140], "iao_charge": 1.49, "Zn 2p shift, eV": {"HSE06": 1.45, "r²SCAN": 1.36, "PBEsol": 1.25}, "parts_of_PBEsol's_shift_eV": {"initial_state": 1.48, "final_state": -0.23}, "change_eV": {"HSE06": 1.69, "r²SCAN": 1.6, "PBEsol": 1.44}, "parts_of_PBEsol's_change_eV": {"initial_state": 1.61, "final_state": -0.17}}, {"atom": "Hf174", "which": "4.5 Å from the defect's centre", "place": "1.6 Å into the amorphous HfO₂ from interface 1", "bonds_angstrom": {"O201": 1.898, "O130": 2.058, "O117": 2.064, "O137": 2.073, "O210": 2.101}, "iao_charge": 1.54, "Hf 4f shift, eV": {"HSE06": 0.51, "r²SCAN": 0.43, "PBEsol": 0.38}, "parts_of_PBEsol's_shift_eV": {"initial_state": 0.31, "final_state": 0.07}, "change_eV": {"HSE06": 0.79, "r²SCAN": 0.72, "PBEsol": 0.67}, "parts_of_PBEsol's_change_eV": {"initial_state": 0.66, "final_state": 0.01}}, {"atom": "Ga11", "which": "6.1 Å from the defect's centre", "place": "1.1 Å into the amorphous In₃GaZn₂O₈ from interface 1", "bonds_angstrom": {"O191": 1.794, "O78": 1.807, "O130": 1.844, "O195": 1.945}, "iao_charge": 1.0, "Ga 2p shift, eV": {"HSE06": 0.55, "r²SCAN": 0.53, "PBEsol": 0.46}, "parts_of_PBEsol's_shift_eV": {"initial_state": 0.54, "final_state": -0.08}, "change_eV": {"HSE06": 0.59, "r²SCAN": 0.53, "PBEsol": 0.46}, "parts_of_PBEsol's_change_eV": {"initial_state": 0.52, "final_state": -0.06}}], "near_atoms_angstrom": {"H261": [0.0, 0.0, 0.0], "O242": [0.35, -0.33, 0.84], "O113": [-0.84, 1.74, -0.21], "O259": [0.95, -1.43, -1.47], "Zn60": [-0.18, -2.39, -0.08], "Hf178": [-0.82, 1.12, 1.96], "Hf147": [2.35, -0.98, 0.03], "O91": [2.3, 0.97, -0.68], "Hf144": [1.1, 2.62, -0.21], "Zn51": [-1.66, 1.45, -1.85], "O137": [-2.5, -0.03, 1.83], "O72": [-1.86, -2.35, 0.82], "O114": [-1.42, -0.2, -2.81], "In23": [0.72, 0.08, -3.08], "O109": [1.54, -2.88, 0.8], "O97": [1.19, 1.23, 2.95], "O212": [0.93, 2.25, -2.45], "Hf174": [-4.2, 1.03, 1.32], "Ga11": [-5.38, 2.6, -1.4]}, "PBEsol's initial-state changes of the near atoms' lines, with no hole, eV": {"O242 1s": 1.65, "O113 1s": 0.87, "O259 1s": 0.54, "Zn60 2p": 0.48, "Hf178 4f": 0.62, "Hf147 4f": 0.7, "O91 1s": 0.36, "Hf144 4f": 0.54, "Zn51 2p": 1.61, "O137 1s": 0.38, "O72 1s": 0.31, "O114 1s": 0.62, "In23 3d": 0.49, "O109 1s": 0.68, "O97 1s": 0.41, "O212 1s": 0.5}}, {"charge": "+1", "net_spin_moment_mu_B": 0, "Fermi levels at which our DFT code's HSE06 has it lowest of the charges that stayed at the defect, in eV over the valence edge of amorphous In₃GaZn₂O₈ where that layer comes nearest, in a gap of 2.26 eV": [1.61, 2.26], "place": "0.4 Å into the amorphous HfO₂ from interface 1", "new_bonds_angstrom": {"Ga11–Zn51": 2.48, "O242–H261": 0.97}, "atoms_with_a_hole": [{"atom": "O242", "which": "bonded to the added H", "place": "1.2 Å into the amorphous HfO₂ from interface 1", "bonds_angstrom": {"H261": 0.975, "Hf178": 2.167, "Zn60": 2.223, "Hf147": 2.266}, "iao_charge": -0.84, "O 1s shift, eV": {"HSE06": 1.45, "r²SCAN": 1.45, "PBEsol": 1.27}, "parts_of_PBEsol's_shift_eV": {"initial_state": 0.72, "final_state": 0.55}, "change_eV": {"HSE06": 2.24, "r²SCAN": 2.19, "PBEsol": 1.99}, "parts_of_PBEsol's_change_eV": {"initial_state": 1.33, "final_state": 0.66}}, {"atom": "Zn51", "which": "3.0 Å from the defect's centre", "place": "1.3 Å into the amorphous In₃GaZn₂O₈ from interface 1", "bonds_angstrom": {"O114": 1.975, "O113": 2.01, "O95": 2.127, "Ga11": 2.484}, "iao_charge": 1.36, "Zn 2p shift, eV": {"HSE06": 0.16, "r²SCAN": 0.18, "PBEsol": 0.19}, "parts_of_PBEsol's_shift_eV": {"initial_state": 0.7, "final_state": -0.51}, "change_eV": {"HSE06": 0.41, "r²SCAN": 0.43, "PBEsol": 0.38}, "parts_of_PBEsol's_change_eV": {"initial_state": 0.83, "final_state": -0.45}}, {"atom": "Hf174", "which": "4.5 Å from the defect's centre", "place": "1.5 Å into the amorphous HfO₂ from interface 1", "bonds_angstrom": {"O201": 1.932, "O117": 2.05, "O130": 2.078, "O137": 2.092, "O210": 2.114}, "iao_charge": 1.46, "Hf 4f shift, eV": {"HSE06": 0.01, "r²SCAN": -0.01, "PBEsol": -0.02}, "parts_of_PBEsol's_shift_eV": {"initial_state": 0.06, "final_state": -0.08}, "change_eV": {"HSE06": 0.29, "r²SCAN": 0.28, "PBEsol": 0.27}, "parts_of_PBEsol's_change_eV": {"initial_state": 0.4, "final_state": -0.13}}, {"atom": "Ga11", "which": "5.2 Å from the defect's centre", "place": "1.1 Å into the amorphous In₃GaZn₂O₈ from interface 1", "bonds_angstrom": {"O78": 1.847, "O191": 1.907, "O130": 1.982, "Zn51": 2.484}, "iao_charge": 0.31, "Ga 2p shift, eV": {"HSE06": -0.18, "r²SCAN": -0.14, "PBEsol": -0.09}, "parts_of_PBEsol's_shift_eV": {"initial_state": 0.48, "final_state": -0.57}, "change_eV": {"HSE06": -0.14, "r²SCAN": -0.14, "PBEsol": -0.09}, "parts_of_PBEsol's_change_eV": {"initial_state": 0.46, "final_state": -0.55}}], "near_atoms_angstrom": {"H261": [0.0, 0.0, 0.0], "O242": [0.3, -0.41, 0.83], "O113": [-0.79, 1.65, -0.26], "O259": [0.9, -1.43, -1.48], "Hf178": [-0.84, 1.1, 1.89], "Zn60": [-0.2, -2.38, -0.08], "O91": [2.22, 0.95, -0.66], "Hf147": [2.32, -1.01, 0.0], "Hf144": [0.99, 2.65, -0.29], "Zn51": [-2.19, 1.32, -1.67], "O137": [-2.52, -0.07, 1.74], "In23": [0.67, 0.17, -3.02], "O114": [-1.43, -0.14, -2.76], "O72": [-1.88, -2.45, 0.78], "O97": [1.15, 1.21, 2.9], "O109": [1.53, -2.89, 0.77], "O193": [0.03, 3.09, 1.59], "Hf174": [-4.2, 1.03, 1.18], "Ga11": [-4.55, 2.04, -1.44]}, "PBEsol's initial-state changes of the near atoms' lines, with no hole, eV": {"O242 1s": 1.33, "O113 1s": 0.21, "O259 1s": 0.21, "Hf178 4f": 0.39, "Zn60 2p": 0.28, "O91 1s": 0.13, "Hf147 4f": 0.43, "Hf144 4f": 0.24, "Zn51 2p": 0.83, "O137 1s": 0.18, "In23 3d": 0.13, "O114 1s": 0.06, "O72 1s": 0.1, "O97 1s": 0.24, "O109 1s": 0.41, "O193 1s": 0.24}}], "agreement_of_the_functionals_on_the_changes": {"margin": 0.1, "all methods": {"on_each_atom's_sign": {"agree": 7, "disagree": 0, "too_close_to_tell": 1}, "on_each_pair's_order": {"agree": 27, "disagree": 0, "too_close_to_tell": 1}}, "r²SCAN against HSE06": {"on_each_atom's_sign": {"agree": 8, "disagree": 0}, "on_each_pair's_order": {"agree": 27, "disagree": 0, "too_close_to_tell": 1}, "mean_difference": -0.0412, "mean_absolute_difference_as_percent_of_the_mean_size": 4.2, "mean_absolute_difference_in_changes_between_atoms_as_percent_of_their_mean_size": 3.9}, "PBEsol against HSE06": {"on_each_atom's_sign": {"agree": 7, "disagree": 0, "too_close_to_tell": 1}, "on_each_pair's_order": {"agree": 27, "disagree": 0, "too_close_to_tell": 1}, "mean_difference": -0.135, "mean_absolute_difference_as_percent_of_the_mean_size": 13.4, "mean_absolute_difference_in_changes_between_atoms_as_percent_of_their_mean_size": 13.5}}, "median minutes for one hole on 32 CPUs, with each functional starting from the last one's orbitals": {"PBEsol": 10.6, "r²SCAN": 8.7, "HSE06": 98.5}, "run_times": ["single points of the ground state in VASP, in PBEsol, then r²SCAN, then HSE06, 3 runs (260 atoms): 6,805 to 9,295 s each on 32 vCPUs (AMD EPYC).", "single points with a core hole in VASP, in PBEsol, then r²SCAN, then HSE06, 27 runs (260 atoms): 4,040 to 14,204 s each on 32 vCPUs (AMD EPYC, Intel Xeon)."]}